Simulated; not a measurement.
{"formula": "Y2Sn3Sb", "space_group": "I4_1/amd", "property": "Mössbauer parameters", "of": {"nucleus": "119Sn"}, "method": {"name": "r²SCAN", "program": "dft", "known_error": "In our tests its isomer shifts missed 27 measured ones by 0.12 mm/s on average, and its splittings were typically a quarter off, and too large for tin(II)."}, "notes": ["The parameters are for atoms at rest. Velocities are for the γ ray of 23.87 keV. The splitting has the sign of eQVzz, for the excited level's tabulated quadrupole moment Q of −132 mb (Stone, IAEA, INDC(NDS)-0833, 2021). A site's number counts its element's sites in the structure's order.", "The isomer shift is against CaSnO₃ or SnO₂, from the density at the nucleus by a straight line that is fitted to the measured shifts of 27 sites. How well it ranks similar crystals hasn't been tested.", "Spin–orbit coupling is left out, which can move the gradients at and beside Sn and Sb. In our tests it moved some heavy elements' by next to nothing, and Bi's in Bi₂Se₃ by over half.", "Where the asymmetry is near 1, the signs and Vzz's axis say little.", "The remaining notes are on the crystal's structure and ground state.", "r²SCAN puts grey tin, the reference for Sn, about 0.1 eV per atom too far below white tin, the metal (against the real difference in Mehl et al., arXiv:2010.07168). So a metal's formation energy can be about 0.1 eV too high for each Sn atom, as our fit to measured intermetallics also finds, with a wide scatter. That changes its energy above the hull only where elemental Sn is a competing phase."], "values": {"sites": {"Sn1": {"isomer_shift_mm_per_s": 2.31, "quadrupole_splitting_mm_per_s": 2.29, "Vzz_1e21_V_per_m2": -27.6, "asymmetry": 0, "Vzz_axis": "along c"}, "Sn2": {"isomer_shift_mm_per_s": 2.14, "quadrupole_splitting_mm_per_s": -1.43, "Vzz_1e21_V_per_m2": 15.2, "asymmetry": 0.93, "Vzz_axis": "along c"}}, "mean_isomer_shift_mm_per_s": 2.19}, "structure": {"origin_choice": 2, "cell": {"a": 4.353, "c": 33.82}, "sites": [["Y", "8e", 0, 0.25, 0.1973], ["Sn", "4a", 0, 0.75, 0.125], ["Sn", "8e", 0, 0.25, 0.0286], ["Sb", "4b", 0, 0.25, 0.375]], "relaxed_in": "r²SCAN", "starting_structure": "a calculated one, made by putting other elements into a structure from the Materials Project or the Crystallography Open Database and relaxing it with the learned potential PET-OMat"}, "ground_state": {"method": "r²SCAN", "program": "dft", "energy_above_hull_meV_per_atom": 72, "magnetic_order": "none"}, "notes_on_the_results": {"notes": ["By Löwdin's projections, Sn1's valence shell holds 1.51 s and 2.63 p electrons, of which the p orbital along the axis of Vzz holds 1.12 electrons, and the two across it 0.76 each on average; Sn2's valence shell holds 1.42 s and 2.85 p electrons, of which the p orbital along the axis of Vzz holds 0.82 electrons, and the two across it 1.01 each on average. These counts move charge from anions to cations, so they compare only between sites with like neighbours, and to about 0.03 electron. In our tests such counts followed large changes of a gradient, but not always those of about 10%. In a few test crystals an s electron was worth about +3.6 mm/s of shift, and a p electron −0.4."]}, "run_times": {"this_property": ["r²SCAN single point with electric field gradients (12 atoms, 675 k-points): 15 s on 16 vCPUs (AMD EPYC).", "r²SCAN single point with electric field gradients (12 atoms, 256 k-points): 21 s on 4 vCPUs (AMD EPYC).", "r²SCAN single point (12 atoms, 256 k-points): 37 s on 4 vCPUs (AMD EPYC).", "Together these used 7.9 vCPU-minutes."]}}